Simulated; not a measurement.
{"formula": "Co2Al9", "space_group": "P2_1/c", "property": "electric field gradients and quadrupole couplings", "method": {"name": "r²SCAN", "program": "dft", "known_error": "In our tests on 74 crystals, 83 quadrupole couplings of various elements lay typically 10% from the measured ones, and within 25% four times in five, though small ones can be far off."}, "notes": ["The gradients are for atoms at rest. Vzz is the tensor's principal value of largest size. A coupling is the size of eQVzz/h, for the isotope's tabulated quadrupole moment Q (Stone, IAEA, INDC(NDS)-0833, 2021). A site's number counts its element's sites in the structure's order."], "caution": "Some of these results are doubtful; see the notes after them.", "structure": {"cell": {"a": 6.144, "b": 6.234, "c": 8.472, "beta": 95.1}, "sites": [["Co", "4e", 0.2636, 0.1178, 0.8335], ["Al", "2a", 0, 0, 0], ["Al", "4e", 0.0874, 0.7101, 0.2297], ["Al", "4e", 0.2159, 0.1142, 0.5435], ["Al", "4e", 0.3905, 0.6916, 0.4972], ["Al", "4e", 0.4068, 0.0362, 0.2671]], "relaxed_in": "r²SCAN", "starting_structure": "a calculated one from the Materials Project"}, "values": {"sites": {"Co": {"Vzz_1e21_V_per_m2": 1.33, "asymmetry": 0.87, "isotope": "59Co", "quadrupole_coupling_size_MHz": 13.5, "highest_NQR_line_MHz": 2.65}, "Al1": {"Vzz_1e21_V_per_m2": -4.94, "asymmetry": 0.32, "Vzz_axis": "towards a neighbouring Co", "isotope": "27Al", "quadrupole_coupling_size_MHz": 17.5, "highest_NQR_line_MHz": 5.15}, "Al2": {"Vzz_1e21_V_per_m2": -3.28, "asymmetry": 0.87, "Vzz_axis": "towards a neighbouring Co", "isotope": "27Al", "quadrupole_coupling_size_MHz": 11.6, "highest_NQR_line_MHz": 3.14}, "Al3": {"Vzz_1e21_V_per_m2": -3.09, "asymmetry": 0.3, "Vzz_axis": "at 29° to its shortest bond (to Co)", "isotope": "27Al", "quadrupole_coupling_size_MHz": 10.9, "highest_NQR_line_MHz": 3.23}, "Al4": {"Vzz_1e21_V_per_m2": -1.98, "asymmetry": 0.79, "Vzz_axis": "at 30° to its shortest bond (to Co)", "isotope": "27Al", "quadrupole_coupling_size_MHz": 7.02, "highest_NQR_line_MHz": 1.92}, "Al5": {"Vzz_1e21_V_per_m2": -3.39, "asymmetry": 0.56, "Vzz_axis": "at 20° to its shortest bond (to Co)", "isotope": "27Al", "quadrupole_coupling_size_MHz": 12.0, "highest_NQR_line_MHz": 3.42}}}, "ground_state": {"method": "r²SCAN", "program": "dft", "energy_above_hull_meV_per_atom": 0, "magnetic_order": "none"}, "notes_on_the_results": {"notes": ["By Löwdin's projections, Al1's p orbital along the axis of Vzz holds 0.85 electrons, and the two across it 0.64 each on average; Al2's p orbital along the axis of Vzz holds 0.81 electrons, and the two across it 0.66 each on average; Al5's p orbital along the axis of Vzz holds 0.80 electrons, and the two across it 0.63 each on average. These counts move charge from anions to cations, so they compare only between sites with like neighbours, and to about 0.03 electron. They can explain a change of tens of percent in a gradient, but no smaller one.", "At Co, a coarser mesh of k-points may change the gradient by up to a quarter, or by 0.04 × 10²¹ V/m² where it is small.", "Where the asymmetry is near 1, Vzz's sign and axis say little."]}, "run_times": {"this_property": ["r²SCAN single point with electric field gradients, 2 runs (22 atoms): 16 s (280 k-points) and 17 s (550 k-points) on 16 vCPUs (Intel Xeon).", "r²SCAN single point (22 atoms, 280 k-points): 20 s on 16 vCPUs (Intel Xeon).", "Together these used 14 vCPU-minutes."]}}